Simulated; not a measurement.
{"formula": "K2PbCoO4", "space_group": "I-4", "property": "band gap", "method": {"name": "HSE06, without phonons or spin–orbit coupling, but for the values that name the coupling", "program": "dft", "known_error": "In our tests on 44 magnetic insulators of 3d metals, HSE06 missed the measured gap, mostly an edge of absorption, by 0.7 eV on average, and was usually too wide."}, "notes": ["The least direct gap is taken within one spin.", "HSE06 can hold up moments and open a false gap in a compound that is really a metal, as many with one d electron or a mixed valence are.", "That is with the moments along c, and is only an estimate, since a magnet's band edges may be other states in the two methods.", "Coordinates of k are in the reciprocal axes of the conventional cell.", "The remaining notes are on the crystal's structure and ground state.", "r²SCAN+U can choose the wrong magnetic order, or give one to a crystal that really has none."], "structure": {"cell": {"a": 6.033, "c": 7.433}, "sites": [["K", "2a", 0, 0, 0], ["K", "2c", 0, 0.5, 0.25], ["Pb", "2b", 0, 0, 0.5], ["Co", "2d", 0, 0.5, 0.75], ["O", "8g", 0.1611, 0.2518, 0.6433]], "relaxed_in": "r²SCAN+U (U = 2.3 eV on Co)", "starting_structure": "a calculated one from the Alexandria database"}, "values": {"band_gap_eV": 1.13, "gap_type": "between opposite spins", "valence_top_at": "zone-boundary point k = (0.5, 0.5, 0.5)", "conduction_bottom_at": "Γ", "least_direct_gap_eV": 1.33, "least_direct_gap_at": "Γ", "band_gap_with_spin_orbit_eV": 1.12, "sizes_of_the_largest_moments_within_atomic_spheres_μB": {"Co": 2.5}}, "ground_state": {"method": "r²SCAN+U", "program": "dft", "energy_above_hull_meV_per_atom": 56, "band_gap_eV": 0.5, "band_gap_with_spin_orbit_eV": 0.48, "magnetic_order": "ferromagnetic"}, "notes_on_the_results": {"notes": ["The valence top is in the minority spin, and the conduction bottom in the other.", "The gap with spin–orbit coupling is HSE06's, less the 0.01 eV that the coupling takes from the gap in r²SCAN+U on this structure.", "The coupling changes the ground state's gap by at most a third, and on average narrows its direct gaps by under a third of the least one, so the bands are taken not to be inverted by it."]}, "run_times": {"this_property": ["HSE06 single point (8 atoms, 4×4×4 k-mesh, spin-polarised): 36 s on 16 vCPUs (Intel Xeon)."]}}